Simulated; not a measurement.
{"formula": "CsCdP3O9", "space_group": "Pnma", "property": "point defect", "of": {"defect": "Cs on Cd's site"}, "method": {"name": "HSE06 supercell at one k-point, with the atoms held where r²SCAN left them after a search in PBEsol, and corrected for its size", "program": "VASP 6.6.1, with our DFT code for the band gap and the permittivities, and pydefect 0.10.1 for the correction", "known_error": "This sort of defect wasn't checked systematically, but donors' levels deeper than 0.1 eV were 0.3 eV from measured ones on average, and anion vacancies' 0.5 eV; it binds localised holes less deeply than our study in r²SCAN, by up to 2 eV in the widest gaps."}, "notes": ["Charges from +1 to −1 were calculated, in a supercell of 112 atoms whose images lie 12.2 Å apart. There, at one mean-value k-point, away from Γ, VASP relaxed eight defect structures with PBEsol, and then, with r²SCAN, the best at each charge that the defect held. A relaxation stops, often at its first step in the second functional, once it is predicted to gain under 4 meV more in the first or 8 meV in the second, and that gain is counted. One that runs out of steps may have up to 50 meV left. The size correction (after Kumagai and Oba) uses a static permittivity of 5.2 to 6.8 by axis.", "Only the nearest neighbours are listed, so longer bonds may be left out.", "The remaining notes are on the crystal's structure and ground state.", "The gap in r²SCAN is typically 20 to 30% too narrow, by our tests."], "caution": "Some of these results are doubtful; see the notes after them.", "values": {"host_band_gap_eV": 6.42, "stable_charges": [0, -1], "further_charges_may_be_stable": true, "transition_levels": [{"charges": "0/-1", "above_valence_band_eV": 0.67, "below_conduction_band_eV": 5.76}]}, "structure": {"cell": {"a": 9.622, "b": 7.533, "c": 12.69}, "sites": [["Cs", "4c", 0.1141, 0.25, 0.0838], ["Cd", "4c", 0.4857, 0.25, 0.7212], ["P", "4c", 0.2042, 0.25, 0.5412], ["P", "8d", 0.2479, 0.0517, 0.3506], ["O", "4c", 0.0966, 0.25, 0.6237], ["O", "4c", 0.293, 0.25, 0.3159], ["O", "4c", 0.3553, 0.25, 0.5681], ["O", "8d", 0.121, 0.049, 0.8679], ["O", "8d", 0.1431, 0.5143, 0.2744], ["O", "8d", 0.1735, 0.0852, 0.4624]], "relaxed_in": "r²SCAN", "starting_structure": "a measured one from the Crystallography Open Database"}, "ground_state": {"method": "r²SCAN", "program": "our DFT code", "energy_above_hull_meV_per_atom": 0, "magnetic_order": "none"}, "notes_on_the_results": {"notes": ["VASP then ran HSE06 on two of the defect's structures and on the perfect cell, with the atoms held. Those are the states that were stable in r²SCAN or might become so, and the hybrid hasn't tested any other charge. The valence-band top is the perfect cell's highest level, moved by r²SCAN's step from its k-point to the true top, and the gap of 6.4 eV is HSE06's by our DFT code.", "As the Fermi level rises through the gap, the defect's charge goes from 0 to −1. (0/−1) lies 0.67 eV above the valence-band top and 5.76 eV below the conduction-band bottom. No positive state was found to be stable in the gap (but no starting structure put a second hole into the first one's distortion).", "Counting from the valence-band top, the study from r²SCAN's energies, in the same gap, has (0/−1) at 1.85 eV. That study's energy at a charge of 0 isn't plain r²SCAN's, whose self-interaction tends to spread a carrier. The trapped hole's energy is taken from its orbital, as calculated in the same structure without that carrier.", "At a charge of −1, it has 7 O at 2.79 to 3.23 Å and 1 P at 3.39 Å, where Cd had 6 O at 2.24 to 2.31 Å, and lies 0.4 Å off the site, and one O atom has moved 1.3 Å off its site. At a charge of 0, with one unpaired electron and 92% of the atoms' spin on two O, it has 7 O at 2.78 to 3.09 Å and 1 P at 3.32 Å, where Cd had 6 O at 2.24 to 2.31 Å, and lies 0.6 Å off the site, and one O atom has moved 1.4 Å off its site.", "With self-interaction taken out, the study in r²SCAN traps a hole 1.85 eV from the valence-band top, at a charge of 0. Methods can differ by half an eV or more on such a carrier, even on one structure.", "HSE06 often makes so wide a gap too narrow, by a few tenths of an eV or, in the widest, by over 2 eV, so levels may lie further from one edge or both than is given, and one just inside the true gap may be missed."]}, "run_times": {"this_property": ["Our DFT code, r²SCAN single point (56 atoms, 12 k-points): 29 s on 4 vCPUs (AMD EPYC).", "Our DFT code, HSE06 single point with band energies (56 atoms, 8 k-points, bands at 1 k-point): 3.2 min on 32 vCPUs (AMD EPYC).", "Our DFT code, r²SCAN single point with band energies (56 atoms, 24 k-points, bands at 4 k-points): 18 s on 16 vCPUs (AMD EPYC).", "Our DFT code, r²SCAN DFPT Γ-point phonons, permittivity and Born charges with their ground state (56 atoms, 12 k-points, further k-points of its own for the field's response): 4.2 min on 16 vCPUs (AMD EPYC).", "pydefect, finite-size charge corrections, 17 runs: 2 to 4 s each on 4 vCPUs, summing to 56 s.", "Its runs, timed or not, include those on the perfect crystal, and the semilocal search for the defect's structures."]}}